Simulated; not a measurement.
{"material": "amorphous Y₂O₃", "defect": "interstitial Na", "method": "These results are calculated by density functional theory, in the hybrid HSE06 unless a key names another functional. The film is modelled by 6 periodic cells, with no surface, which were chosen from 12 for a low energy and a wide gap. First the learned potential PET-MAD-S 1.6 quenched them from the melt at about 600 K/ps, with springs to keep hot anions from pairing. r²SCAN then aged each by keeping whichever of over 100 local disturbances lowered it, and r²SCAN+rVV10 relaxed it to zero stress. Plain r²SCAN then relaxed its atoms once more. Each site is a random hollow of a cell. The film only relaxes about the defect, and isn't melted or annealed with it, so an impurity that was there during growth may be bonded otherwise. The search can move the defect by a bond or more, and to another place at each charge. Our plane-wave PAW DFT code relaxed each charge at fixed volume and spin, first in r²SCAN (500 eV) from distorted starts and from the neighbouring charges' structures, and then in HSE06 (450 eV) from the best of those, at the k-point (¼, ¼, ¼), with Γ too for the band edges. Spin–orbit coupling and zero-point motion are left out. Charged cells have Kumagai and Oba's correction, and vertical levels that of Gake et al., both in our own code, with the film's dielectric constants from perturbation theory in r²SCAN, at Γ in one to three of its cells.", "known_error": "In our tests, mostly on vacancies, H and main-group guests in oxides and nitrides, a site's thermodynamic level in HSE06 moved by 0.05 eV in VASP at the same structures (root mean square), by 0.2 in a cell four times as large, and by 0.2 with 60% more starts, which moved a mean of six sites by 0.1. Most hardly moved, and a few by 1 eV or more. Those starts moved HSE06's vertical levels by 0.4 eV, and formation energies in both HSE06 and r²SCAN by 0.2, apart from two sites in Si₃N₄. Where we compared them, HSE06's gaps of such cells lay from about 1.5 eV under measured ones (SiO₂ and AlN) to about 1 over (Nb₂O₅), so whether a level near an edge is in a real film's gap isn't settled.", "check_against_measurements": "In HSE06, eleven vertical levels in amorphous oxides were 0.9 eV from measured absorption, photoemission and detrapping energies (root mean square), which misses our bar of 0.6, though an absorption also has the attraction that these leave out. The error in a change was 1.2 eV, against 2.1 for predicting none. HSE06's thermodynamic levels in two silicate glasses failed against redox potentials in melts: under 80% of pairs were in order, and changes were worse than predicting none. A melt compensates each charge and these cells don't, and the errors follow the defect's charge, by about 1 eV for each unit.", "definitions": "A level is the Fermi level at which two relaxed charges are equal in energy, whatever barrier lies between them. A vertical level keeps the atoms of its first charge, and has no attraction between electron and hole. Each method's edges are its own highest filled and lowest empty levels of the same cell with nothing added. They can be tail states, and they and the film's own traps can lie on the miscoordinated atoms that a fast quench leaves. U is the level at which a charge gains an electron less that at which it loses one. It is given only at sites where every carrier is on or beside the defect, and the spin on the Na changes in both steps with no bond between anions made or broken, so its mean needn't be the difference of the mean levels. A carrier counts as spread if under about half of it lies in a sphere of 15 atoms' volume. So small a cell can't hold a shallow, hydrogen-like state. A state with no unpaired electron is spin-restricted. Each method has its own state of each charge, which is the lowest that it found, except that one with a spread carrier has to be 0.7 eV lower to count, and one with a carrier trapped elsewhere 0.5 eV. Charges that weren't tried can be lower, as the film itself can trap further carriers. A bond is any contact within 0.45 Å of the covalent radii's sum that no third atom bridges at over 80°. Formation energies have the Fermi level at the method's own valence edge, and exchange atoms with bcc Na. They leave out what the glass itself gained, where undoing the defect shows a gain. If the Na held all the change, its formal valence would be the charge.", "charges_tried": ["+1", "0"], "sites": 6, "levels": [{"charges": "+1/0", "above_valence_edge_in_hse06_ev": {"mean": 4.65, "standard_deviation": 0.14, "sites": 6}, "below_conduction_edge_in_hse06_ev": {"mean": 0.54, "standard_deviation": 0.14, "sites": 6}, "above_valence_edge_by_site_in_hse06_ev": [4.64, 4.72, 4.78, 4.8, 4.51, 4.48], "above_valence_edge_where_all_carriers_are_on_or_beside_the_defect_in_hse06_ev": {"mean": 4.66, "standard_deviation": 0.21, "sites": 2}, "above_valence_edge_in_r2scan_ev": {"mean": 3.84, "standard_deviation": 0.15, "sites": 6}, "notes_on_hse06": ["At 4 of the 6 sites a carrier lies mainly on the film's atoms beyond the defect's first neighbours at charge 0, in a trap that the film has anyway or that the defect made."]}], "vertical_levels": [{"from_charge": "0", "to_charge": "+1", "above_valence_edge_in_hse06_ev": {"mean": 3.42, "standard_deviation": 0.21, "sites": 2}, "below_conduction_edge_in_hse06_ev": {"mean": 1.66, "standard_deviation": 0.11, "sites": 2}, "above_valence_edge_by_site_in_hse06_ev": [null, null, null, 3.56, 3.27, null], "notes_on_hse06": ["At 4 of the 6 sites there is no value, as a carrier lay away from the defect, the orbital nearest the gap wasn't the defect's, the changed state wasn't found on it, or a calculation failed. The mean leaves such sites out."]}], "states_in_hse06": [{"charge": "+1", "sites_where_it_is_the_lowest_of_the_charges_tried_somewhere_in_the_gap": 6, "sites_by_unpaired_electrons": {"0": 6}, "bonds_of_the_added_Na": {"O": {"mean_number": 5.3, "mean_length_angstrom": 2.39}}, "formation_energy_in_r2scan_ev": {"mean": -2.44, "standard_deviation": 0.91, "sites": 6}}, {"charge": "0", "sites_by_where_its_carriers_lie": {"some trapped elsewhere in the film": 4, "on or beside the defect": 2}, "sites_where_it_is_the_lowest_of_the_charges_tried_somewhere_in_the_gap": 6, "sites_by_unpaired_electrons": {"1": 6}, "sites_by_element_with_most_spin": {"Y": 5, "Na": 1}, "the_guests_spin_and_bonds_are_of": "the 2 of these sites with no carrier elsewhere", "spin_on_the_added_Na_where_the_state_has_unpaired_electrons": {"mean": 0.17, "standard_deviation": 0.0, "sites": 2}, "bonds_of_the_added_Na": {"O": {"mean_number": 3.5, "mean_length_angstrom": 2.32}, "Y": {"mean_number": 1.0, "mean_length_angstrom": 3.04}}, "formation_energy_in_r2scan_ev": {"mean": 1.4, "standard_deviation": 0.99, "sites": 6}}], "film": {"cells": 6, "atoms_in_a_cell": {"O": 63, "Y": 42}, "atoms_of_all_its_cells_by_number_of_bonds_in_r2scan": {"O": {"3": 35, "4": 296, "5": 45, "6": 2}, "Y": {"5": 39, "6": 160, "7": 53}}, "density_in_r2scan_rvv10_g_per_cm3": 5.09, "static_dielectric_constant_in_r2scan": 17.94, "electronic_dielectric_constant_in_r2scan": 3.91, "gap_in_hse06_ev": 5.2, "gap_in_r2scan_ev": 4.19, "cells_found_to_trap_one_hole_stably_with_nothing_added_in_hse06": "6 of 6", "level_of_that_hole_above_valence_edge_in_hse06_ev": {"mean": 0.88, "standard_deviation": 0.12, "sites": 6}, "cells_found_to_trap_one_electron_stably_with_nothing_added_in_hse06": "6 of 6", "level_of_that_electron_above_valence_edge_in_hse06_ev": {"mean": 4.74, "standard_deviation": 0.13, "sites": 6}}, "run_times": ["a batch of r²SCAN relaxations in our DFT code, 52 runs (105 to 106 atoms): 16 to 2,240 s each on 16 vCPUs (AMD EPYC).", "a batch of r²SCAN single points in our DFT code, 6 runs (105 atoms): 10 to 14 s each on 16 vCPUs (AMD EPYC).", "a batch of HSE06 relaxations in our DFT code, 25 runs (105 to 106 atoms): 64 to 1,337 s each on 16 vCPUs (AMD EPYC, Intel Xeon).", "a batch of HSE06 single points in our DFT code, 8 runs (105 to 106 atoms): 34 to 157 s each on 16 vCPUs (AMD EPYC)."]}